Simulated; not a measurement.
{"formula": "Al2Te3", "space_group": "P2_1/c", "property": "one free layer's structure and bands, and the energy to peel it off the crystal", "method": {"name": "r²SCAN+rVV10, with HSE06 for the gap that is marked so", "program": "dft", "known_error": "In our tests its exfoliation energies lay within the wide scatter of measurements for three crystals and 35% under the one measurement for a fourth, the gaps of 11 monolayers were on average a fifth narrower than tunnelling spectra give on a substrate (which itself narrows them), and the ionisation energies of three dichalcogenides were within 0.15 eV of the usual values on a substrate, so that with the narrow gaps their affinities came out 0.4 to 0.6 eV too large, while wide-gap BN's ionisation energy was 1.5 eV too small. Those tests were all without HSE06."}, "notes": ["The layer's other figures leave out spin–orbit coupling.", "The shortest contact between the crystal's layers is Te–Te.", "The layer was relaxed with about 14 Å of vacuum between its images, keeping its symmetry, and wasn't tested for distortions or unstable vibrations. Its cell is converged to about 0.3% by its stress, with any steps made between relaxations in fixed cells.", "The space group and the ground state are the bulk crystal's, as are the sizes of the errors in the later notes, though their warnings about the method hold for the layer too.", "The remaining notes are on the crystal's structure and ground state.", "The gap in r²SCAN+rVV10 is typically 20 to 30% too narrow, by our tests.", "With spin–orbit coupling a gap in r²SCAN+rVV10 is usually too narrow, so it needn't be nearer the real one than the gap without."], "caution": "Some of these results are doubtful; see the notes after them.", "values": {"exfoliation_energy_meV_per_Å2": 13.8, "exfoliation_energy_meV_per_atom": 64, "layer_band_gap_eV": 2.18, "layer_gap_is_direct": false, "layer_least_direct_gap_eV": 2.3, "layer_valence_top_at": "Γ", "layer_conduction_bottom_at": "S", "layer_band_gap_hse06_eV": 2.53, "layer_band_gap_with_spin_orbit_eV": 2.09, "layer_ionisation_energy_eV": 5.19, "layer_electron_affinity_eV": 3.0, "layer_magnetic_order": "none", "layer_thickness_between_outermost_nuclei_Å": 4.33, "layer_strain_when_freed_percent": {"least": -1.0, "greatest": 0.1}, "layer_spacing_in_the_crystal_Å": 7.16, "shortest_contact_between_layers_Å": 4.1}, "structure": {"free_layer": {"layer_group_in_its_standard_setting": "p2_1/b11", "cell": {"a": 7.21, "b": 12.77, "gamma": 90.0}, "columns": ["element", "x", "y", "height_Å"], "atoms": [["Al", 0.1819, 0.5111, -0.983], ["Al", 0.6819, 0.9889, -0.983], ["Al", 0.1695, 0.8301, -0.908], ["Al", 0.6695, 0.6699, -0.908], ["Al", 0.3305, 0.3301, 0.908], ["Al", 0.8305, 0.1699, 0.908], ["Al", 0.3181, 0.0111, 0.983], ["Al", 0.8181, 0.4889, 0.983], ["Te", 0.3404, 0.6736, -2.165], ["Te", 0.8404, 0.8264, -2.165], ["Te", 0.3272, 0.0084, -1.688], ["Te", 0.8272, 0.4916, -1.688], ["Te", 0.338, 0.3381, -1.637], ["Te", 0.838, 0.1619, -1.637], ["Te", 0.162, 0.8381, 1.637], ["Te", 0.662, 0.6619, 1.637], ["Te", 0.1728, 0.5084, 1.688], ["Te", 0.6728, 0.9916, 1.688], ["Te", 0.1596, 0.1736, 2.165], ["Te", 0.6596, 0.3264, 2.165]], "relaxed_in": "r²SCAN+rVV10"}, "bulk_crystal": {"cell": {"a": 7.205, "b": 12.895, "c": 14.312, "beta": 89.93}, "sites": [["Al", "4e", 0.0695, 0.0698, 0.316], ["Al", "4e", 0.0811, 0.7487, 0.8108], ["Al", "4e", 0.4206, 0.0907, 0.6959], ["Al", "4e", 0.4299, 0.0926, 0.1762], ["Te", "4e", 0.0737, 0.076, 0.129], ["Te", "4e", 0.0805, 0.7415, 0.1329], ["Te", "4e", 0.0942, 0.0926, 0.6061], ["Te", "4e", 0.4101, 0.7419, 0.8973], ["Te", "4e", 0.4162, 0.0784, 0.874], ["Te", "4e", 0.4257, 0.0854, 0.363]], "relaxed_in": "r²SCAN+rVV10", "starting_structure": "a calculated one from the Materials Project"}}, "ground_state": {"method": "r²SCAN+rVV10", "program": "dft", "energy_above_hull_meV_per_atom": 0, "magnetic_order": "none"}, "notes_on_the_results": {"notes": ["Where the edges lie is less sure than the gap, since other valleys may come close.", "In HSE06, by the DFT code, at the same positions and without spin–orbit coupling, the layer's gap is 2.53 eV, indirect by 0.13 eV. The crystal's gap in HSE06 is 2.45 eV.", "In the DFT code's r²SCAN+rVV10, the layer's gap is 2.09 eV with spin–orbit coupling and 2.18 eV without.", "The remaining notes are on the crystal's structure and ground state.", "The ground state's band edges weren't searched for again with spin–orbit coupling, so its gap with that may be too wide."]}, "run_times": {"this_property": ["r²SCAN+rVV10 single point, 7 runs (40 atoms, 16 k-points): 21 to 47 s each on 16 vCPUs (AMD EPYC), summing to 3.4 min.", "r²SCAN+rVV10 single point, 3 runs (20 atoms, cell with vacuum): from 25 s (4 k-points) to 55 s (8 k-points) on 4 vCPUs (AMD EPYC), summing to 2.0 min.", "r²SCAN+rVV10 relaxation in a fixed cell, 4 runs (20 atoms, 8 k-points, cell with vacuum): from 25 s to 33 s (both of those: 5 steps) on 16 vCPUs (AMD EPYC), summing to 1.9 min.", "r²SCAN+rVV10 single point with band energies, 4 runs (20 atoms, cell with vacuum): from 22 s (8 k-points, bands at 25 k-points) to 40 s (8 k-points, bands at 32 k-points) on 16 vCPUs (AMD EPYC), summing to 2.1 min.", "HSE06 single point with band energies, 2 runs (4 k-points): 61 s (20 atoms, bands at 4 k-points, cell with vacuum) and 61 s (40 atoms, bands at 3 k-points) on 32 vCPUs (AMD EPYC).", "r²SCAN+rVV10+SOC single point with band energies (20 atoms, 4 k-points, bands at 12 k-points, cell with vacuum): 78 s on 16 vCPUs (AMD EPYC).", "Together these used 3.5 vCPU-hours."]}}